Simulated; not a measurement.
{"formula": "C18H24K2O8S2", "space_group": "P-1", "property": "band gap", "method": {"name": "HSE06, without phonons or spin–orbit coupling, but for the values that name the coupling", "program": "dft"}, "notes": ["Coordinates of k are in the reciprocal axes of the conventional cell."], "caution": "The crystal's structure or ground state is in some doubt; see the notes after the results.", "structure": {"cell": {"a": 5.553, "b": 6.582, "c": 14.994, "alpha": 82.24, "beta": 81.72, "gamma": 74.7}, "sites": [["K", "2i", 0.1575, 0.2075, 0.4915], ["H", "2i", 0.0628, 0.4457, 0.2459], ["H", "2i", 0.024, 0.6665, 0.0884], ["H", "2i", 0.0977, 0.9478, 0.3143], ["H", "2i", 0.2461, 0.2698, 0.1057], ["H", "2i", 0.2601, 0.0286, 0.0063], ["H", "2i", 0.2457, 0.6562, 0.9926], ["H", "2i", 0.2794, 0.7699, 0.3672], ["H", "2i", 0.2982, 0.0999, 0.8424], ["H", "2i", 0.3466, 0.7321, 0.1802], ["H", "2i", 0.4509, 0.4892, 0.1333], ["H", "2i", 0.4834, 0.9243, 0.7059], ["H", "2i", 0.4355, 0.2935, 0.9186], ["C", "2i", 0.0133, 0.9254, 0.8792], ["C", "2i", 0.0183, 0.6701, 0.7755], ["C", "2i", 0.0848, 0.2289, 0.1468], ["C", "2i", 0.0958, 0.9688, 0.0356], ["C", "2i", 0.1844, 0.7277, 0.0564], ["C", "2i", 0.2193, 0.9786, 0.8248], ["C", "2i", 0.2242, 0.7244, 0.7234], ["C", "2i", 0.3253, 0.8793, 0.7476], ["C", "2i", 0.397, 0.6604, 0.1163], ["O", "2i", 0.191, 0.9201, 0.3659], ["O", "2i", 0.2045, 0.4685, 0.6087], ["O", "2i", 0.337, 0.7913, 0.5511], ["O", "2i", 0.3813, 0.4943, 0.3674], ["S", "2i", 0.3554, 0.611, 0.6211]], "relaxed_in": "r²SCAN+rVV10", "starting_structure": "a measured one from the Crystallography Open Database"}, "values": {"band_gap_eV": 5.13, "gap_type": "indirect, but nearly direct", "valence_top_at": "Γ", "conduction_bottom_at": "zone-boundary point k = (0.5, 0, 0)", "least_direct_gap_eV": 5.16, "least_direct_gap_at": "zone-boundary point k = (0.5, 0.5, 0)", "band_gap_with_spin_orbit_eV": 5.13}, "ground_state": {"method": "r²SCAN+rVV10", "program": "dft", "energy_above_hull_meV_per_atom": 119, "band_gap_eV": 4.31, "magnetic_order": "none"}, "notes_on_the_results": {"notes": ["Spin–orbit coupling doesn't change the gap in r²SCAN on this structure, and so is taken not to change HSE06's.", "The remaining notes are on the crystal's structure and ground state.", "Its volume ends 8% smaller than in the measured structure from which it began."], "on_the_method": {"known_error": "In our tests on crystals other than halides to which it gave 4 to 6 eV, HSE06 missed 14 measured band gaps by 0.4 eV on average, nearly always too narrow, and 28 edges of absorption by as much, either way."}}, "run_times": {"this_property": ["HSE06 single point with band energies (54 atoms, 12 k-points, bands at 7 k-points): 53 s on 16 vCPUs (AMD EPYC).", "r²SCAN single point, 2 runs (54 atoms): 9 s (24 k-points) and 24 s (84 k-points) on 16 vCPUs (AMD EPYC).", "r²SCAN single point with band energies, 2 runs (54 atoms, 24 k-points): 15 s (bands at 51 k-points) and 31 s (bands at 83 k-points) on 16 vCPUs (AMD EPYC).", "r²SCAN+SOC single point with band energies (54 atoms, 24 k-points, with a search for the band edges over many further k-points): 2.5 min on 16 vCPUs (AMD EPYC).", "Together these used 74 vCPU-minutes.", "Of these, the runs added for a study of the band edges with spin–orbit coupling (methods run: r²SCAN, r²SCAN+SOC) used 60 vCPU-minutes.", "A calculation may also rest on runs that weren't added for it."]}}